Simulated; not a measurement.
{"formula": "CuI", "space_group": "F-43m", "property": "relaxed structure and ground state", "method": {"name": "r²SCAN-L", "program": "VASP 6.6.1", "in_general": "The crystal is relaxed with density functional theory in VASP, a plane-wave PAW code, using r²SCAN-L, a meta-GGA functional that takes the density's Laplacian in place of the orbitals' kinetic energy, with spin. DFT starts from a learned potential's guess (PET-MAD or PET-OMat) where that lies near the starting structure, and from the starting structure too where the guess goes far. A few collinear magnetic orders are tried wherever a moment survives, and the relaxation keeps the starting symmetry unless such an order lowers it. All this is at 0 K, for perfectly ordered crystals, without zero-point energy, spin–orbit coupling, a Hubbard U or long-range dispersion forces. VASP gives the energies, forces and stresses, and our own optimiser moves the atoms and the cell, with the stress corrected for the finite cutoff. With moments it converges badly in VASP at these settings. In our tests on 16 small magnets a tenth of its runs failed, and only four crystals had a result after four or more hours on 16 CPUs. Four elements that it doesn't take here converged in it to energies that seem too low by over 0.1 eV per atom, and a compound could do the same.", "caveats": ["Spin–orbit coupling, which is left out, may narrow this gap. In our tests on 207 iodides, pooled over methods from PBE and r²SCAN to hybrids and G₀W₀, it took 0.2 eV off the gap in the median, and up to 0.5.", "In our tests this functional took one or more elements, which it isn't run on, to energies that seem too low by over 0.1 eV per atom. A compound could do the same."]}, "structure": {"cell": {"a": 6.051}, "sites": [["Cu", "4a", 0, 0, 0], ["I", "4c", 0.25, 0.25, 0.25]], "relaxed_in": "r²SCAN-L", "starting_structure": "a measured one from the Crystallography Open Database", "before_relaxation": {"space_group": "F-43m", "cell": {"a": 6.054}, "sites": [["Cu", "4a", 0, 0, 0], ["I", "4c", 0.25, 0.25, 0.25]]}}, "values": {"volume_Å3_per_atom": 27.69, "density_g_per_cm3": 5.71, "formation_energy_eV_per_atom": -0.154, "band_gap_eV": 1.43, "least_direct_gap_eV": 1.43, "magnetic_order": "none"}, "measured": ["Measured at an unlisted temperature: a = 6.054 Å (Hull and Keen, Physical Review B, 1994; COD 9013920). The relaxed volume is 0.1% smaller."], "notes_on_the_results": {"notes": ["Relaxed CuI: space group F-43m, 2 atoms in the primitive cell, 27.69 Å³ per atom, 5.71 g/cm³", "Neighbours: Cu has 4 I at 2.62 Å [CuI₄ tetrahedron]. I has 4 Cu at 2.62 Å.", "Formation energy: −0.154 eV per atom, from fcc Cu (space group Fm-3m) and solid I₂ (space group Cmce).", "Magnetism: no moments survive from a start with parallel spins.", "Band gap (r²SCAN-L): 1.43 eV, direct, at Γ. Spin–orbit coupling, which is left out, may narrow this gap. In our tests on 207 iodides, pooled over methods from PBE and r²SCAN to hybrids and G₀W₀, it took 0.2 eV off the gap in the median, and up to 0.5."]}, "run_times": {"this_calculation": ["VASP, r²SCAN-L single point, 2 runs (2 atoms): 32 s (5×5×5 k-mesh, spin-polarised, light settings) and 3.7 min (7×7×7 k-mesh) on 4 vCPUs (AMD EPYC).", "The learned potential PET-OMat, finite-difference Hessian to precondition DFT's relaxation (2 atoms): 10 s on 4 vCPUs (AMD EPYC).", "VASP, r²SCAN-L relaxation (2 atoms, 5×5×5 k-mesh, 2 steps): 8.1 min on 4 vCPUs (AMD EPYC).", "VASP, r²SCAN-L single point with band energies (2 atoms, 6×6×6 k-mesh, bands at 47 k-points): 67 s on 4 vCPUs (Intel Xeon).", "Together these used 54 vCPU-minutes."]}}